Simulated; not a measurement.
{"title": "Ru dissolved in Nb₂N", "series": ["Guests in Nb₂N, between the sites", "Guests in Nb₂N, on the N site", "Guests in Nb₂N, on the Nb site", "Ru in conducting nitrides, between the sites", "Ru in conducting nitrides, on a metal's site", "Ru in conducting nitrides, on a non-metal's site"], "method": "Plane-wave PAW DFT in our DFT code, in a neutral periodic cell of the ideal crystal, of fixed size, at 0 K, with no zero-point energy or spin–orbit coupling. The learned potential PET-OMat-S 1.0 proposed starting structures, and gives none of the values. r²SCAN relaxed them with quicker settings: a 2×2×2 k-mesh, a smearing of 0.2 eV, coarser grids, larger cores for a host's late metals, and plane waves that fade out around 390 eV. r²SCAN's energies are single points at those structures, on a 6×6×6 mesh (interpolated from a coarser one) with that cutoff at 510 eV and a search for lower electronic and magnetic states, and are extrapolated from a smearing of 0.1 eV to none. PBEsol, RPBE and optB86b-vdW gave single points on the coarse mesh, with spin only where r²SCAN has moments and with those structures stretched to each one's own lattice, and take r²SCAN's correction for the mesh.", "definitions": "A solution energy is that of putting one guest atom in the crystal, and is positive where that costs energy. The guest comes from hexagonal close-packed Ru. A removed host atom goes to a reservoir at either of two limits. Each is where the host meets that pure element (body-centred cubic Nb; N₂ gas) or, if that comes first, where the other element's vacancies cost nothing. Each method has its own limits, which are named as in r²SCAN. These are outer bounds, which ignore antisites, the host's other compounds and any that the guest would form. A relaxation volume is by how much the defect would swell the crystal at a fixed shape (which the bulk modulus also assumes), from the cell's pressure. The strain energy is roughly what that swelling would take off the solution energy, and hasn't been taken off. A route's highest saddle includes the making of any vacancy, and so is its activation energy in equilibrium, along its easiest direction. Routes and sites that aren't listed aren't compared, and may be lower.", "known_errors": "These solution energies haven't been checked against measurements. Interstitials' barriers in compounds haven't been checked against measurements. In compounds, activation energies were on average 51% off the measured ones, and 9 of 10 were too high. That misses our mark for the values. In tests, a final mesh 1.6 times as dense moved 9 solution energies by 0.03 eV on average (0.9% of their size, and 0.06 eV at most). Cells of twice the size moved 15 solution energies by 0.05 eV on average (1.4% of their size, and 0.19 eV at most). VASP in our DFT code's place moved 9 solution energies by 0.01 eV on average (0.3% of their size, and 0.03 eV at most).", "doubts": ["Some of these results are doubtful; see the notes after them."], "host": {"name": "Nb₂N", "structure": "ε-Fe₂N type, a hexagonal metal with half its octahedral holes filled", "space_group": "P-31m (162)", "r²SCAN lattice constants, Å": [5.304, 5.304, 4.977], "r²SCAN bulk modulus, GPa": 270, "supercell": "108 sites, at least 11.72 Å from their images", "formation energy, eV per atom": {"r²SCAN": -1.05, "PBEsol": -1.07, "RPBE": -0.81, "optB86b-vdW": -1.05}, "r²SCAN mean Bader charges, e": {"Nb": 0.89, "N": -1.78}, "r²SCAN chemical potentials, in eV from the pure elements'": {"Nb-rich": {"Nb": 0.0, "N": -3.15}, "N-rich": {"Nb": -1.58, "N": 0.0}}}, "sites": {"on the Nb site": {"solution energy, eV": {"against pure Nb": {"r²SCAN": 2.16, "PBEsol": 2.14, "RPBE": 2.02, "optB86b-vdW": 2.1}, "Nb-rich": {"r²SCAN": 2.16, "PBEsol": 2.14, "RPBE": 2.02, "optB86b-vdW": 2.1}, "N-rich": {"r²SCAN": 0.58, "PBEsol": 0.53, "RPBE": 0.8, "optB86b-vdW": 0.52}}, "agreement": "r²SCAN, PBEsol, RPBE and optB86b-vdW put its value against pure Nb from 2.02 to 2.16 eV, a spread of 6% of r²SCAN's value.", "in r²SCAN": {"guest's nearest atoms' distances, Å": {"N": [2.08, 2.18, 2.18]}, "guest's Bader charge, e": -0.26, "guest's Bader volume, Å³": 17.4, "guest's moment, μB": 0.0, "relaxation volume, Å³": -2.9, "those distances in the perfect crystal, Å": {"N": [2.16, 2.17, 2.17]}, "guest's distance from the site, Å": 0.1, "largest move of a host atom, Å": 0.06, "strain energy of the fixed cell, eV": 0.0, "atoms around the guest (x y z from it, Å)": "N -0.83 1.43 1.25; N 1.81 -0.06 -1.22; N -0.85 -1.60 -1.22; Nb 0.03 2.94 0.01; Nb -2.56 1.44 0.01; Nb -1.70 -0.10 2.47; Nb 0.94 1.42 2.47; Nb 2.66 1.40 0.05; Nb -2.54 -1.60 0.05; Nb 0.94 1.43 -2.49; Nb -1.71 -0.10 -2.49; Nb 0.93 -1.62 -2.45; Nb 2.68 -1.59 0.01; Nb 0.04 -3.12 0.01; Nb 0.93 -1.61 2.53"}}, "on the N site": {"solution energy, eV": {"against pure N": {"r²SCAN": 6.95, "PBEsol": 7.28, "RPBE": 6.15, "optB86b-vdW": 7.07}, "Nb-rich": {"r²SCAN": 3.8, "PBEsol": 4.06, "RPBE": 3.71, "optB86b-vdW": 3.92}, "N-rich": {"r²SCAN": 6.95, "PBEsol": 7.28, "RPBE": 6.15, "optB86b-vdW": 7.07}}, "agreement": "r²SCAN, PBEsol, RPBE and optB86b-vdW put its value against pure N from 6.15 to 7.28 eV, a spread of 16% of r²SCAN's value.", "in r²SCAN": {"guest's nearest atoms' distances, Å": {"Nb": [2.3, 2.3, 2.3, 2.89, 2.89, 2.89]}, "guest's Bader charge, e": -1.53, "guest's Bader volume, Å³": 19.8, "guest's moment, μB": 0.0, "relaxation volume, Å³": 15.4, "those distances in the perfect crystal, Å": {"Nb": [2.16, 2.16, 2.16, 2.16, 2.16, 2.16]}, "guest's distance from the site, Å": 1.08, "largest move of a host atom, Å": 0.54, "strain energy of the fixed cell, eV": 0.14, "atoms around the guest (x y z from it, Å)": "Nb -2.30 0.00 -0.05; Nb 1.15 -1.99 -0.05; Nb 1.15 1.99 -0.05; Nb -0.89 -1.54 2.28; Nb -0.89 1.55 2.28; Nb 1.78 0.00 2.28; Nb -0.88 -1.53 -2.61; Nb -0.88 1.54 -2.61; Nb 1.77 0.00 -2.61; N -2.72 -1.56 -1.42; N 0.00 -3.13 -1.42; N -2.72 1.57 -1.42; N 2.72 -1.57 -1.42; N 0.00 3.14 -1.42; N 2.72 1.57 -1.42", "each Wyckoff site's energy over the lowest, with the quicker settings, eV": [["1a", 0.0], ["2d", 0.06]]}}, "added, as an interstitial": {"solution energy, eV": {"r²SCAN": 5.89, "PBEsol": 6.07, "RPBE": 5.78, "optB86b-vdW": 5.84}, "agreement": "r²SCAN, PBEsol, RPBE and optB86b-vdW put it from 5.78 to 6.07 eV, a spread of 5% of r²SCAN's value.", "in r²SCAN": {"form": "The guest lies off the sites, 1.46 Å from the nearest. Empty or shared site: Nb (1.5 Å from the guest). An atom of Nb (2.2 Å from the guest) lies off the sites, 2.08 Å from an atom of N.", "guest's nearest atoms' distances, Å": {"Nb": [2.24, 2.43, 2.45, 2.45, 2.54, 2.86], "N": [2.27, 2.72]}, "guest's Bader charge, e": -1.12, "guest's Bader volume, Å³": 17.3, "guest's moment, μB": 0.0, "relaxation volume, Å³": 17.7, "atoms around the guest (x y z from it, Å)": "Nb 1.71 -0.35 1.40; N -0.62 -0.07 2.18; Nb 0.36 -1.64 -1.76; Nb 0.17 1.66 -1.79; Nb -1.59 1.61 0.95; Nb -1.66 -1.63 1.03; N 2.11 -1.68 -0.35; Nb -2.36 -0.07 -1.61; N -0.63 -0.06 -2.94; N -0.64 3.06 -0.35; Nb 2.88 -0.03 -1.53; Nb 1.17 2.93 0.87; N 2.10 1.51 2.25; Nb 1.14 -3.16 0.86", "strain energy of the fixed cell, eV": 0.18}}}, "compared": {"Nb-rich": {"lowest of these sites": {"r²SCAN": "Nb site", "PBEsol": "Nb site", "RPBE": "Nb site", "optB86b-vdW": "Nb site"}, "each route's highest saddle over the guest on its lowest site, eV": {"as an interstitial": {"r²SCAN": 4.21, "PBEsol": 4.37, "RPBE": 4.23, "optB86b-vdW": 4.16}, "by Nb vacancies": {"r²SCAN": 5.3, "PBEsol": 5.85, "RPBE": 4.97, "optB86b-vdW": 5.57}}, "lowest of these routes": {"r²SCAN": "as an interstitial", "PBEsol": "as an interstitial", "RPBE": "as an interstitial", "optB86b-vdW": "as an interstitial"}}, "N-rich": {"lowest of these sites": {"r²SCAN": "Nb site", "PBEsol": "Nb site", "RPBE": "Nb site", "optB86b-vdW": "Nb site"}, "each route's highest saddle over the guest on its lowest site, eV": {"as an interstitial": {"r²SCAN": 5.79, "PBEsol": 5.97, "RPBE": 5.45, "optB86b-vdW": 5.74}, "by Nb vacancies": {"r²SCAN": 3.72, "PBEsol": 4.25, "RPBE": 3.75, "optB86b-vdW": 3.99}}, "lowest of these routes": {"r²SCAN": "by Nb vacancies", "PBEsol": "by Nb vacancies", "RPBE": "by Nb vacancies", "optB86b-vdW": "by Nb vacancies"}}}, "notes_on_the_results": {"doubts": ["With the quicker settings r²SCAN also found a structure 1.38 eV under the lowest interstitial, in which the defect has come apart or disordered the host. It isn't counted.", "The route as an interstitial has doubts, which its own record lists.", "The route by Nb vacancies has doubts, which its own record lists."]}, "run_times": ["r²SCAN relaxation of the perfect supercell, in our DFT code (108 atoms): 61 s on 16 vCPUs (AMD EPYC).", "r²SCAN single points at the full cutoff, on the fine mesh with a search for lower electronic states, and on the coarse mesh, in our DFT code, 6 runs (108 to 109 atoms): 679 to 1,056 s each on 16 vCPUs (AMD EPYC).", "single points in PBEsol, RPBE, optB86b-vdW, in our DFT code, 4 runs (108 to 109 atoms): 146 to 923 s each on 8 vCPUs (AMD EPYC).", "relaxations of a reference crystal or molecule in each functional, in our DFT code, 8 runs (1 to 9 atoms): 7 to 87 s each on 8 vCPUs (AMD EPYC).", "a search for single sites' forms with the learned potential PET-OMat-S 1.0, which only proposes structures, 2 runs (108 atoms): 72 to 405 s each on 4 vCPUs (AMD EPYC).", "r²SCAN relaxations of one site, in our DFT code, 2 runs (108 atoms): 236 to 836 s each on 8 vCPUs (AMD EPYC).", "r²SCAN single points at the full cutoff, on the fine mesh with a search for lower electronic states, and on the coarse mesh, in our DFT code (108 atoms): 536 s on 32 vCPUs (Intel Xeon).", "a search for forms and paths with the learned potential PET-OMat-S 1.0, which only proposes structures (109 atoms): 803 s on 8 vCPUs (AMD EPYC).", "a stretch of the search for the lowest path, which is many r²SCAN relaxations and elastic bands, in our DFT code, 2 runs (109 atoms): 2,474 to 3,139 s each on 16 vCPUs (AMD EPYC, Intel Xeon).", "single points in HSE06, in our DFT code (109 atoms): 54 s on one H200."]}